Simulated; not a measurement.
{"formula": "NbAu2", "space_group": "P6/mmm", "property": "pair of antisites", "of": {"defect": "Au and Nb on each other's sites", "charge": 0}, "method": {"name": "r²SCAN supercell, relaxed in a fixed cell", "program": "dft", "known_error": "It wasn't checked against measurement; in seven tests a larger cell changed it by up to 0.34 eV, and may change it by more where the two atoms aren't neighbours or leave their sites."}, "notes": ["Two nearby atoms of unlike elements, from among Au and Nb, were exchanged in a supercell of 48 atoms that repeats every 9.3 Å, and all atoms were relaxed in the fixed cell.", "The values leave out spin–orbit coupling."], "caution": "The crystal's structure or ground state is in some doubt; see the notes after the results.", "structure": {"cell": {"a": 4.662, "c": 2.743}, "sites": [["Nb", "1a", 0, 0, 0], ["Au", "2d", "1/3", "2/3", 0.5]], "relaxed_in": "r²SCAN", "starting_structure": "a measured one from the Crystallography Open Database"}, "values": {"energy_to_exchange_two_nearby_atoms_eV": 2.65}, "ground_state": {"method": "r²SCAN", "program": "dft", "energy_above_hull_meV_per_atom": 0, "magnetic_order": "none"}, "notes_on_the_results": {"notes": ["The pair is Au–Nb (3.02 Å), whose exchange takes 2.65 eV.", "The mean distance to the atoms that were nearest to each site goes from 2.71 to 2.73 Å with Nb on Au's site (5 Au, which end at 2.66 to 2.82 Å) and from 2.98 to 3.00 Å with Au on Nb's site (3 Nb and 11 Au, which end at 2.83 to 3.22 Å).", "It has a moment of 0.89 μB.", "The swap is set against the supercell relaxed without it, which lies 0.03 eV above the undistorted crystal. A learned potential (PET-OMat) gave DFT its first guess, and found no other low minimum by pushing the atoms around this pair, leaving aside any in which it goes back.", "The remaining notes are on the crystal's structure and ground state.", "Learned potentials relaxed some other structures of this formula and put them higher, and DFT didn't calculate them, so one may still be lower."]}, "run_times": {"this_property": ["The learned potential PET-OMat, relaxations of a supercell with an antisite pair (48 atoms, 1 defect position): 29 s on 16 vCPUs (Intel Xeon).", "r²SCAN relaxation in a fixed cell, 3 runs (48 atoms, 3×3×3 k-mesh): from 3.4 min (5 steps) to 21 min (spin-polarised, 6 steps) on 16 vCPUs (AMD EPYC), summing to 33 min.", "r²SCAN single point, with its SCF unconverged, 2 runs (48 atoms, 3×3×3 k-mesh, spin-polarised): 19 to 36 min each on 16 vCPUs (AMD EPYC).", "r²SCAN single point, 3 runs (48 atoms, spin-polarised): from 13 min (3×3×3 k-mesh) to 35 min (294 k-points) on 32 vCPUs (AMD EPYC), summing to 67 min.", "r²SCAN single point, 2 runs (3 atoms): 1 s (432 k-points) and 5 s (4,704 k-points) on 4 vCPUs (AMD EPYC).", "r²SCAN single point (48 atoms, 294 k-points): 16 min on 16 vCPUs (AMD EPYC).", "r²SCAN relaxation in a fixed cell, unconverged (48 atoms, 3×3×3 k-mesh, spin-polarised, 26 steps): 1.7 h on 16 vCPUs (AMD EPYC).", "Together these used 92 vCPU-hours.", "Its runs, timed or not, include those on the perfect crystal."]}}